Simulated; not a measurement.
{"material": "Rh(111) on BaO(110) (rock salt structure)", "family": "metal films on oxides and halides", "design": {"metal": "Rh(111)", "substrate": "BaO(110)"}, "interface": "Rh(111) on BaO(110) (rock salt structure)", "metal_structure": "fcc", "model": "A clean film on a clean face, at 0 K. It is strained to a common cell with at least six of its atoms to a layer, and never to a smaller one or a multiple of that, even where the two lattices match, so it usually meets the face at many different sites. The work of adhesion is the work to part them, or twice the metal's surface energy if that is less. The contact angle follows from it by the Young–Dupré equation.", "method": "r²SCAN+rVV10 with PAW at 450 eV, in the DFT code. The learned potential PET-MAD searched for the face's reconstruction and the film's placing, and DFT relaxed the lowest that it found, with the ceramic's lower half held and the film's outer layers rigid. There is no dipole correction. Each material's crystal and surface energy, and an insulator's band edges, were calculated once beforehand, and aren't among this design's timed runs.", "check_against_measurements": {"summary": "The work of adhesion was compared with published wetting, mostly read at second hand (Harding 1970, Ogino 1973, Li 1992, Gladkikh 2015, and others). Nearly all is of liquid drops, whose works were divided by 0.78, the median ratio of the liquids' measured tensions to the calculated surface energies. On 46 pairs, changes were 0.73 J/m² off, against 0.84 for predicting none, but changes of substrate alone were no better than predicting none, and Fe, Co and Ni on silica came out about 1 J/m² too low. So the least change is supported only for a change of metal. A single contact angle, fitted to all pairs, does better, at 0.60. Pairs that reacted in the laboratory were left out, though some are allowed here, such as Ti on MgO. The angle was not scored, and the height and the barrier are unchecked. Three pairs that were found later, on Y₂O₃ and BaTiO₃, were missed by 0.4 to 0.6 J/m², and leave those figures nearly as they are. Only 16 of the listed crystals were compared, so the rest are unchecked, as are films of Sb, Bi and compounds.", "properties": {"work of adhesion": {"bar": "missed, with an error in a change of 0.73 J/m² where at most 0.45 was allowed, and 73% of signs right where 80% were needed", "least_change_taken_as_resolved": "0.8 J/m²"}}, "failed": {"a work of adhesion's change between two substrates": "an error in a change of 0.68 J/m², against a bar of 0.45 and 0.60 for predicting no change"}}, "work_of_adhesion_J_per_m2": 1.34, "work_to_part_J_per_m2": 1.34, "work_to_part_before_sides_relax_J_per_m2": 1.96, "work_to_part_by_PET_MAD_J_per_m2": 1.03, "given_back_as_sides_relax_J_per_m2": {"film": 0.26, "ceramic": 0.36}, "contact_angle_degrees": 120, "metal_surface_energy_J_per_m2": 2.67, "ceramic_surface_energy_mean_of_both_faces_J_per_m2": 1.03, "first_layer_above_highest_ceramic_atom_angstrom": 2.22, "first_layer_to_nearest_ceramic_atom": {"Rh–Ba": {"least_angstrom": 2.75, "mean_angstrom": 3.21, "film_atoms": 20, "film_atoms_near_the_least": 6, "near_means_within_angstrom": 0.35}, "Rh–O": {"least_angstrom": 2.1, "mean_angstrom": 2.97, "film_atoms": 20, "film_atoms_near_the_least": 6, "near_means_within_angstrom": 0.35}}, "in_the_top_angstrom_of_a_cell_of_the_bare_face": "1 Ba and 1 O", "area_angstrom2": 129.2, "film_principal_strains": [0.0299, 0.0091], "angle_as_laid_between_film_shortest_in_plane_bond_and_face_shortest_repeat_degrees": 5.8, "k_mesh": [3, 2, 1], "electron_barrier_with_HSE06_edges_eV": 1.21, "ceramic_HSE06_gap_on_its_mesh_eV": 3.27, "barrier_range_over_the_middle_atoms_eV": 0.54, "barrier_definition": "The bulk's HSE06 conduction edge, lined up on the electrostatic potential at the slab's middle atoms, less the slab's r²SCAN+rVV10 Fermi level. The range is the span of those atoms' line-ups. That span is between single sites of a thin, relaxed slab, and isn't the mean's error. In 173 test designs the innermost atoms alone moved the mean by at most about 0.25 eV.", "bulk_HSE06_and_r2SCAN_edges_seconds_on_16_CPUs": 16, "structure_relaxed_by_PET_MAD": {"cell_angstrom": [[7.803, 5.518, 0.0], [-7.803, 11.035, 0.0], [0.0, 0.0, 27.533]], "elements": ["Ba", "Ba", "Ba", "Ba", "Ba", "Ba", "O", "O", "O", "O", "O", "O", "Ba", "Ba", "Ba", "Ba", "Ba", "Ba", "O", "O", "O", "O", "O", "O", "Ba", "Ba", "Ba", "Ba", "Ba", "Ba", "O", "O", "O", "O", "O", "O", "Ba", "Ba", "Ba", "Ba", "Ba", "Ba", "O", "O", "O", "O", "O", "O", "Ba", "Ba", "Ba", "Ba", "Ba", "Ba", "O", "O", "O", "O", "O", "O", "Rh", "Rh", "Rh", "Rh", "Rh", "Rh", "Rh", "Rh", "Rh", "Rh", "Rh", "Rh", "Rh", "Rh", "Rh", "Rh", "Rh", "Rh", "Rh", "Rh", "Rh", "Rh", "Rh", "Rh", "Rh", "Rh", "Rh", "Rh", "Rh", "Rh", "Rh", "Rh", "Rh", "Rh", "Rh", "Rh", "Rh", "Rh", "Rh", "Rh", "Rh", "Rh", "Rh", "Rh", "Rh", "Rh", "Rh", "Rh", "Rh", "Rh", "Rh", "Rh", "Rh", "Rh", "Rh", "Rh", "Rh", "Rh", "Rh", "Rh", "Rh", "Rh", "Rh", "Rh", "Rh", "Rh", "Rh", "Rh", "Rh", "Rh", "Rh", "Rh", "Rh", "Rh", "Rh", "Rh", "Rh", "Rh", "Rh", "Rh"], "positions_angstrom": [[-1.952, 8.338, 5.5], [-1.952, 13.855, 5.5], [1.949, 2.82, 5.5], [1.949, 8.338, 5.5], [-5.854, 8.338, 5.5], [-1.952, 2.82, 5.5], [-1.952, 5.201, 5.7], [-1.952, 10.718, 5.7], [-5.854, 10.718, 5.7], [1.949, 5.201, 5.7], [1.949, 10.718, 5.7], [5.851, 5.201, 5.7], [-3.903, 5.526, 7.325], [-3.903, 11.044, 7.325], [-0.001, 0.008, 7.325], [-0.001, 5.526, 7.325], [-0.001, 11.044, 7.325], [3.9, 5.526, 7.325], [-3.903, 8.262, 7.235], [-3.903, 13.78, 7.235], [-0.002, 2.745, 7.235], [-0.002, 8.262, 7.235], [-0.002, 13.78, 7.235], [3.9, 8.262, 7.235], [-1.951, 8.277, 9.32], [-1.951, 13.794, 9.32], [1.951, 2.759, 9.32], [1.951, 8.277, 9.32], [-5.852, 8.277, 9.32], [-1.951, 2.759, 9.32], [-1.951, 5.518, 9.32], [-1.951, 11.036, 9.32], [-5.852, 11.036, 9.32], [1.951, 5.518, 9.32], [1.951, 11.036, 9.32], [5.852, 5.518, 9.32], [-4.021, 5.48, 11.394], [-3.805, 11.078, 11.362], [0.047, 0.041, 11.274], [-0.074, 5.48, 11.27], [-0.009, 11.041, 11.562], [3.892, 5.521, 11.222], [-3.913, 8.278, 11.261], [-3.899, 13.82, 11.142], [-0.008, 2.756, 11.162], [-0.063, 8.205, 11.238], [0.049, 13.857, 11.242], [3.886, 8.26, 11.149], [-1.991, 8.141, 13.045], [-1.969, 14.006, 12.983], [1.954, 2.81, 12.982], [1.94, 8.056, 12.989], [-5.835, 8.438, 13.051], [-1.977, 2.713, 12.987], [-2.183, 5.362, 13.301], [-1.964, 11.371, 13.275], [-5.625, 11.207, 13.265], [2.066, 5.422, 13.199], [1.927, 10.68, 13.277], [5.716, 5.618, 13.196], [7.243, 15.303, 15.587], [3.324, 12.563, 15.614], [0.515, 12.289, 15.6], [5.6, 17.376, 15.281], [4.42, 15.008, 15.604], [1.688, 14.76, 15.715], [-0.977, 14.472, 15.662], [4.037, 19.662, 15.587], [2.822, 17.13, 15.24], [0.141, 16.952, 15.563], [-2.545, 16.669, 15.223], [2.499, 21.944, 15.231], [1.287, 19.405, 15.689], [-1.366, 19.162, 15.692], [-4.104, 18.886, 15.585], [8.702, 13.076, 15.665], [-0.198, 21.653, 15.554], [4.914, 10.441, 15.277], [2.16, 10.216, 15.293], [6.044, 12.817, 15.712], [8.672, 14.724, 17.682], [4.711, 11.907, 17.745], [1.988, 11.638, 17.703], [7.026, 16.897, 17.703], [5.903, 14.444, 17.726], [3.179, 14.137, 17.742], [0.411, 13.833, 17.756], [5.474, 19.081, 17.699], [4.318, 16.667, 17.634], [1.614, 16.38, 17.719], [-1.168, 16.083, 17.695], [3.942, 21.347, 17.589], [2.79, 18.825, 17.719], [0.033, 18.537, 17.766], [-2.719, 18.26, 17.718], [2.408, 23.514, 17.706], [1.243, 21.07, 17.681], [-1.536, 20.779, 17.702], [3.567, 9.496, 17.585], [7.469, 12.194, 17.771], [2.261, 8.536, 19.846], [6.163, 11.295, 19.846], [3.432, 11.019, 19.846], [0.701, 10.743, 19.846], [7.333, 13.778, 19.846], [4.602, 13.502, 19.846], [1.871, 13.226, 19.846], [-0.86, 12.95, 19.846], [5.773, 15.985, 19.846], [3.042, 15.709, 19.846], [0.31, 15.433, 19.846], [-2.421, 15.157, 19.846], [4.212, 18.192, 19.846], [1.481, 17.916, 19.846], [-1.25, 17.64, 19.846], [-3.981, 17.364, 19.846], [2.652, 20.399, 19.846], [-0.08, 20.123, 19.846], [-2.811, 19.847, 19.846], [1.091, 22.606, 19.846], [7.203, 15.341, 22.033], [3.302, 12.582, 22.033], [0.571, 12.306, 22.033], [5.643, 17.548, 22.033], [4.472, 15.065, 22.033], [1.741, 14.79, 22.033], [-0.99, 14.514, 22.033], [4.082, 19.756, 22.033], [2.912, 17.272, 22.033], [0.18, 16.997, 22.033], [-2.551, 16.721, 22.033], [2.521, 21.963, 22.033], [1.351, 19.48, 22.033], [-1.38, 19.204, 22.033], [-4.111, 18.928, 22.033], [8.764, 13.134, 22.033], [-0.21, 21.687, 22.033], [4.862, 10.375, 22.033], [2.131, 10.099, 22.033], [6.033, 12.858, 22.033]]}, "structure_relaxed_by_DFT": {"cell_angstrom": [[7.803, 5.518, 0.0], [-7.803, 11.035, 0.0], [0.0, 0.0, 27.533]], "elements": ["Ba", "Ba", "Ba", "Ba", "Ba", "Ba", "O", "O", "O", "O", "O", "O", "Ba", "Ba", "Ba", "Ba", "Ba", "Ba", "O", "O", "O", "O", "O", "O", "Ba", "Ba", "Ba", "Ba", "Ba", "Ba", "O", "O", "O", "O", "O", "O", "Ba", "Ba", "Ba", "Ba", "Ba", "Ba", "O", "O", "O", "O", "O", "O", "Ba", "Ba", "Ba", "Ba", "Ba", "Ba", "O", "O", "O", "O", "O", "O", "Rh", "Rh", "Rh", "Rh", "Rh", "Rh", "Rh", "Rh", "Rh", "Rh", "Rh", "Rh", "Rh", "Rh", "Rh", "Rh", "Rh", "Rh", "Rh", "Rh", "Rh", "Rh", "Rh", "Rh", "Rh", "Rh", "Rh", "Rh", "Rh", "Rh", "Rh", "Rh", "Rh", "Rh", "Rh", "Rh", "Rh", "Rh", "Rh", "Rh", "Rh", "Rh", "Rh", "Rh", "Rh", "Rh", "Rh", "Rh", "Rh", "Rh", "Rh", "Rh", "Rh", "Rh", "Rh", "Rh", "Rh", "Rh", "Rh", "Rh", "Rh", "Rh", "Rh", "Rh", "Rh", "Rh", "Rh", "Rh", "Rh", "Rh", "Rh", "Rh", "Rh", "Rh", "Rh", "Rh", "Rh", "Rh", "Rh", "Rh"], "positions_angstrom": [[-1.952, 8.338, 5.5], [-1.952, 13.855, 5.5], [1.949, 2.82, 5.5], [1.949, 8.338, 5.5], [-5.854, 8.338, 5.5], [-1.952, 2.82, 5.5], [-1.952, 5.201, 5.7], [-1.952, 10.718, 5.7], [-5.854, 10.718, 5.7], [1.949, 5.201, 5.7], [1.949, 10.718, 5.7], [5.851, 5.201, 5.7], [-3.903, 5.526, 7.325], [-3.903, 11.044, 7.325], [-0.001, 0.008, 7.325], [-0.001, 5.526, 7.325], [-0.001, 11.044, 7.325], [3.9, 5.526, 7.325], [-3.903, 8.262, 7.235], [-3.903, 13.78, 7.235], [-0.002, 2.745, 7.235], [-0.002, 8.262, 7.235], [-0.002, 13.78, 7.235], [3.9, 8.262, 7.235], [-1.951, 8.277, 9.32], [-1.951, 13.794, 9.32], [1.951, 2.759, 9.32], [1.951, 8.277, 9.32], [-5.852, 8.277, 9.32], [-1.951, 2.759, 9.32], [-1.951, 5.518, 9.32], [-1.951, 11.036, 9.32], [-5.852, 11.036, 9.32], [1.951, 5.518, 9.32], [1.951, 11.036, 9.32], [5.852, 5.518, 9.32], [-3.986, 5.486, 11.359], [-3.815, 11.071, 11.364], [0.06, 0.036, 11.279], [-0.068, 5.485, 11.283], [-0.001, 11.037, 11.448], [3.899, 5.519, 11.215], [-3.903, 8.278, 11.266], [-3.896, 13.804, 11.154], [-0.001, 2.757, 11.147], [-0.059, 8.224, 11.22], [0.051, 13.848, 11.221], [3.897, 8.263, 11.149], [-1.972, 8.196, 13.035], [-1.967, 13.993, 12.966], [1.973, 2.817, 12.958], [1.957, 8.077, 12.956], [-5.832, 8.375, 13.022], [-1.978, 2.711, 12.956], [-2.137, 5.357, 13.277], [-1.937, 11.364, 13.274], [-5.66, 11.208, 13.27], [2.087, 5.424, 13.21], [1.937, 10.702, 13.239], [5.692, 5.619, 13.211], [7.258, 15.327, 15.56], [3.327, 12.565, 15.586], [0.515, 12.278, 15.566], [5.614, 17.381, 15.313], [4.409, 15.016, 15.587], [1.707, 14.752, 15.661], [-0.956, 14.487, 15.616], [4.042, 19.702, 15.557], [2.825, 17.144, 15.268], [0.156, 16.959, 15.539], [-2.527, 16.668, 15.267], [2.479, 21.951, 15.268], [1.289, 19.424, 15.64], [-1.376, 19.172, 15.643], [-4.109, 18.918, 15.556], [8.7, 13.096, 15.612], [-0.208, 21.672, 15.533], [4.924, 10.433, 15.268], [2.153, 10.207, 15.286], [6.026, 12.814, 15.658], [8.662, 14.702, 17.66], [4.718, 11.91, 17.722], [1.982, 11.639, 17.681], [7.034, 16.895, 17.68], [5.907, 14.422, 17.702], [3.175, 14.121, 17.72], [0.422, 13.835, 17.727], [5.487, 19.068, 17.659], [4.321, 16.65, 17.62], [1.61, 16.366, 17.694], [-1.161, 16.079, 17.661], [3.941, 21.335, 17.576], [2.79, 18.806, 17.678], [0.038, 18.533, 17.737], [-2.713, 18.256, 17.686], [2.4, 23.504, 17.67], [1.237, 21.054, 17.657], [-1.536, 20.769, 17.673], [3.561, 9.488, 17.571], [7.466, 12.194, 17.74], [2.262, 8.531, 19.798], [6.164, 11.29, 19.798], [3.433, 11.014, 19.798], [0.702, 10.738, 19.798], [7.335, 13.773, 19.798], [4.604, 13.497, 19.798], [1.872, 13.221, 19.798], [-0.859, 12.946, 19.798], [5.774, 15.98, 19.798], [3.043, 15.704, 19.798], [0.312, 15.428, 19.798], [-2.42, 15.153, 19.798], [4.213, 18.187, 19.798], [1.482, 17.912, 19.798], [-1.249, 17.636, 19.798], [-3.98, 17.36, 19.798], [2.653, 20.394, 19.798], [-0.078, 20.119, 19.798], [-2.81, 19.843, 19.798], [1.092, 22.602, 19.798], [7.205, 15.337, 21.985], [3.303, 12.578, 21.985], [0.572, 12.302, 21.985], [5.644, 17.544, 21.985], [4.473, 15.061, 21.985], [1.742, 14.785, 21.985], [-0.989, 14.509, 21.985], [4.083, 19.751, 21.985], [2.913, 17.268, 21.985], [0.182, 16.992, 21.985], [-2.55, 16.716, 21.985], [2.523, 21.958, 21.985], [1.352, 19.475, 21.985], [-1.379, 19.199, 21.985], [-4.11, 18.923, 21.985], [8.765, 13.13, 21.985], [-0.208, 21.682, 21.985], [4.864, 10.371, 21.985], [2.132, 10.095, 21.985], [6.034, 12.854, 21.985]]}, "run_times": ["search of a film's placings with PET-MAD (140 atoms): 97 s on 16 vCPUs (Intel Xeon).", "r²SCAN+rVV10 relaxation of a slab, 5 runs (60 to 140 atoms): 37 to 626 s each on 16 vCPUs (AMD EPYC, Intel Xeon).", "r²SCAN+rVV10 levels of a slab (140 atoms): 142 s on 16 vCPUs (AMD EPYC)."]}